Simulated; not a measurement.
{"formula": "PtZn2Ga", "space_group": "P6_3/mmc", "property": "surface energy and work function", "of": {"face": "(1 0 -1 0)", "termination": "half a plane of Ga, with PtZn2 at 1.23 Å beneath it as cut"}, "method": {"name": "r²SCAN on a slab", "program": "dft", "known_error": "In our r²SCAN tests, work functions were 0.2 eV too low on average and up to 0.7 (37 faces of 16 crystals), and five elements' mean surface energies within 21% of measurement; compounds' are untested."}, "notes": ["The surface stress is rough: in our test on one face of a metal, it went from 0.8 to 1.9 N/m with the mesh and the thickness.", "The cut leaves half of one plane on each side, and a face that ends in a whole plane can have very different values.", "The cut breaks 23.5 Zn–Ga (2.82 Å), 11.8 Pt–Zn (2.82 Å), 5.9 Pt–Ga (2.45 Å) and 5.9 Zn–Zn (2.73 Å) bonds per nm², for the two new faces together.", "The slab is bare and stoichiometric. A learned potential (PET-OMat) chose its cut and starting positions, from which r²SCAN relaxed it. A reconstruction may have been missed, and no other thickness was tried.", "The values leave out spin–orbit coupling."], "structure": {"cell": {"a": 4.242, "c": 8.019}, "sites": [["Pt", "2c", "1/3", "2/3", 0.25], ["Zn", "4f", "1/3", "2/3", 0.5755], ["Ga", "2b", 0, 0, 0.25]], "relaxed_in": "r²SCAN", "starting_structure": "a calculated one from the Alexandria database", "slab": {"atoms": 24, "thickness_A": 11.0, "surface_cell": {"a": 4.24, "b": 8.02, "gamma": 90.0}}}, "values": {"surface_energy_J_per_m2": 1.16, "work_function_eV": 4.28, "tensile_surface_stress_averaged_over_directions_N_per_m": 1.9, "outer_atoms_move_out_from_slab_middle_A": {"Ga": 0.07}}, "ground_state": {"method": "r²SCAN", "program": "dft", "energy_above_hull_meV_per_atom": 2, "magnetic_order": "none"}, "run_times": {"this_property": ["The learned potential PET-OMat, first guess at the structure, which DFT may not use (8 atoms): 10 s on 4 vCPUs (AMD EPYC).", "The learned potential PET-OMat, screening and relaxations of candidate slabs, 3 runs (at most 112 atoms): from 34 s (1 face) to 7.2 min (13 faces) on 16 vCPUs, summing to 8.8 min.", "r²SCAN relaxation in a fixed cell, 3 runs (cell with vacuum): from 7 s (16 atoms, 81 k-points, 5 steps) to 2.3 min (32 atoms, 36 k-points, 8 steps) on 16 vCPUs, summing to 2.7 min.", "r²SCAN single point, 2 runs (cell with vacuum): 36 s (24 atoms, 91 k-points) and 61 s (32 atoms, 65 k-points) on 16 vCPUs (Intel Xeon).", "r²SCAN single point, 4 runs: from 15 s (8 atoms, 1,521 k-points) to 71 s (8 atoms, 1,560 k-points) on 4 vCPUs (Intel Xeon), summing to 2.5 min.", "Together these used 3.7 vCPU-hours.", "These runs were for 3 cuts of its faces together."]}}